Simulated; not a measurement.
{"formula": "K2NaTiF6", "space_group": "Immm", "property": "magnetic ground state among collinear orders", "method": {"name": "r²SCAN+U (U = 1.4 eV on Ti)", "program": "dft", "known_error": "On oxides and halides with a U in our tests, it told rightly whether a magnet has a net moment or is an antiferromagnet in 158 of 184, missed measured ordered moments by 0.3 μB on average, and gave an order to 10 of 11 that really have none. Its competing phases and elements may have used any of our builds. Put on one zero, their energies agreed within 0.13 meV per atom in nine of ten, but about one magnetic run in fifty ended in another state."}, "notes": ["The moments are spins alone, and a site's is that within a sphere whose radius is about 0.4 of its atom's shortest bond.", "In our tests on five chlorides and bromides, the gap in r²SCAN with a U was up to 1.5 eV too narrow. We have tested no fluoride, whose gap may be several eV too narrow.", "A U can give moments to a compound with one d electron that really has none, as it does the metal SrVO₃, and VO₂, whose ions really pair.", "With a U, an order of the d orbitals can distort a crystal far more than it really does."], "caution": "Some of these results are doubtful; see the notes after them.", "values": {"magnetic_order": "ferromagnetic", "kind_of_order_is_decided_in_this_method": false, "net_moment_μB_per_formula_unit": 1.0, "magnetisation_T": 0.08, "site_moments_μB": {"Ti": 0.72}}, "structure": {"cell": {"a": 5.831, "b": 5.955, "c": 8.418}, "sites": [["K", "4i", 0, 0, 0.25], ["Na", "2b", 0, 0.5, 0.5], ["Ti", "2d", 0.5, 0, 0.5], ["F", "4j", 0.5, 0, 0.2629], ["F", "8n", 0.2322, 0.2623, 0]], "relaxed_in": "r²SCAN+U (U = 1.4 eV on Ti)", "starting_structure": "a calculated one from the Materials Project"}, "ground_state": {"method": "r²SCAN+U", "program": "dft", "energy_above_hull_meV_per_atom": 0}, "notes_on_the_results": {"notes": ["The lowest orders that were compared lie within 1 meV per magnetic atom of each other, so in this method the crystal would order only below about 10 K, if at all, unless other pairs of spins couple more strongly.", "The crystal's relaxation began in space group Fm-3m with 10 atoms in the primitive cell, and didn't keep that symmetry.", "The magnetic order is undecided, since the lowest states are too close to rank with confidence. One of them has opposed spins and no net moment, and the values are for another.", "This is the lowest state found from six collinear starts. With the full k-points, and relaxed only where that promised a gain, the best other state, in which the share of Ti–Ti pairs that are opposed is none at 5.83 Å, all at 5.92 Å and none at 5.96 Å, lies within 0.1 meV per Ti of it. The gap depends on the order: in r²SCAN+U and on the same k-points, another state, with opposed spins and no net moment, has a gap that is 0.06 eV wider.", "The electrons with a U may settle in several states, and this is the lowest that a search found in this cell. The orbitals with a U have less symmetry than the starting structure, and the atoms were free to follow. A run that starts from free atoms' orbitals, with high parallel spins, ends instead in a metal. That lies 65 meV per atom above the lowest state that a search of the orbitals finds, with both on a starting guess that a learned potential had relaxed and DFT hadn't."]}}